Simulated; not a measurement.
{"formula": "ZrNiAuAl", "space_group": "P6_3mc", "property": "Mössbauer parameters", "of": {"nucleus": "197Au"}, "method": {"name": "r²SCAN", "program": "dft", "known_error": "Those of linear gold(I) were 11 to 38% too small, and those of square-planar gold(III) up to 1.9 mm/s off, most of all where the measured one is near zero. These runs use the DFT code's usual PAW data, as the ground state did."}, "notes": ["The hyperfine field rests on the calculated magnetic order, leaves out its orbital and dipolar parts, which can be as large, and isn't given as a value. It has hardly been tested at this nucleus, and may be several times off.", "Spin–orbit coupling is left out, which can move the gradients at and beside Au. In our tests it moved some heavy elements' by next to nothing, and Bi's in Bi₂Se₃ by over half.", "The gradients are those of the magnetic state, whose order, uneven filling of the orbitals or slight distortion can give a site a gradient or an asymmetry that the structure's symmetry forbids.", "The line was fitted to shifts from −1.47 to +2.45 mm/s, so one outside that range may be further off."], "caution": "The crystal's structure or ground state is in some doubt; see the notes after the results.", "structure": {"cell": {"a": 4.255, "c": 8.377}, "sites": [["Zr", "2b", "1/3", "2/3", 0], ["Ni", "2b", "1/3", "2/3", 0.3355], ["Au", "2b", "1/3", "2/3", 0.6654], ["Al", "2a", 0, 0, 0.2754]], "relaxed_in": "r²SCAN", "starting_structure": "a calculated one from the Open Quantum Materials Database"}, "values": {"sites": {"Au": {"isomer_shift_mm_per_s": null, "quadrupole_splitting_mm_per_s": -0.25, "Vzz_1e21_V_per_m2": -2.35, "asymmetry": 0, "Vzz_axis": "along c (along its bonds to Ni and Zr)", "contact_hyperfine_field_T": null}}}, "ground_state": {"method": "r²SCAN", "program": "dft", "energy_above_hull_meV_per_atom": 35, "magnetic_order": "ferromagnetic", "kind_of_order_is_decided_in_this_method": false}, "notes_on_the_results": {"notes": ["The parameters are for atoms at rest. Velocities are for the γ ray of 77.3 keV. The splitting has the sign of eQVzz, for the ground level's tabulated quadrupole moment Q of +547 mb (Stone, IAEA, INDC(NDS)-0833, 2021).", "At Au the isomer shift comes out as +5.07 mm/s.", "At Au the calculation gives a contact hyperfine field of +8.5 T, counted as positive along the crystal's net spin moment.", "By Löwdin's projections in the DFT code, Au's d orbitals hold 9.48 electrons, and dxy + dx²−y² − (dxz + dyz)/2 − dz² is +0.01, with z along the axis of Vzz. These counts move charge from anions to cations, so they compare only between sites with like neighbours, and to about 0.03 electron. A positive imbalance makes Vzz more positive, but uneven p orbitals, which aren't counted, often outweigh it.", "The isomer shift is against a source in Pt, from the density at the nucleus by a straight line that is fitted to the measured shifts of 12 sites. It misses those by nearly a fifth of their range, so the shift isn't given as a value.", "The remaining notes are on the crystal's structure and ground state.", "The magnetic order is undecided, since the lowest states are too close to rank with confidence. DFT often gives a metal weak moments that the real one lacks, so this one's may not be real."]}, "run_times": {"this_property": ["r²SCAN single point with electric field gradients (8 atoms, 3,610 k-points, spin-polarised): 8.7 min on 4 vCPUs (Intel Xeon).", "r²SCAN single point with electric field gradients on a coarser k-mesh as a check (8 atoms, 1,800 k-points, spin-polarised): 1.8 min on 4 vCPUs (Intel Xeon).", "r²SCAN single point (8 atoms, 864 k-points, spin-polarised): 52 s on 4 vCPUs (AMD EPYC).", "Together these used 45 vCPU-minutes."]}}